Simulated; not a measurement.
{"step": "Al(CH3)3* → Al(CH3)2* + CH3*", "covered_by": "(CH3)3CN*, 5 in the cell, or 2.9 a nm²", "face": "Mo(110)", "about": "Part of a network of reactions for the thermal atomic layer deposition of Mo on itself. The slab was cut from the crystal at rev-vdW-DF2's lattice (a = 3.149 Å), and is 6.7 Å thick, with its lowest 50% of atoms held. In rev-vdW-DF2's tests of this slab with Cl, CO and an adatom, a finer k-mesh than the energies' moved an energy of adsorption by up to 0.03 eV (1.5%), a wider cell (where the site was the same) by 0.02 eV (0.8%), and more held layers by 0.02 eV (0.9%), where the percentages are of those energies' mean size. ", "method": "Plane-wave PAW DFT in our DFT code. rev-vdW-DF2 made the structures and vibrations, from starts that learned potentials proposed, and r²SCAN+rVV10, optB88-vdW and RPBE are single points on those structures. optB88-vdW is close kin to rev-vdW-DF2, so their agreement shows little. RPBE has no dispersion, so it binds large fragments too weakly, to the slab and to each other. A star marks what is adsorbed. Energies are electronic, with no zero-point energy unless they say so. PET-MAD ran with D3 dispersion. The slab is Mo100, with its lowest 50 atoms held, in a cell of 1.75 nm² by 25 Å, with a dipole correction. Its k-mesh is 2×2 shifted for structures and 3×3 for energies, which are extrapolated from a Gaussian smearing of 0.2 eV. Each energy had a search for lower electronic states. rev-vdW-DF2's also tested for a magnet, and the other methods have spin only where it found one. In a bond or a structure the slab's atoms are marked (s) and the layer's (l), and z is from the slab's highest atom under the layer alone. Atoms count as bonded within 1.22 times the sum of their covalent radii plus 0.1 Å, and hollows of different stacking aren't told apart. Wavenumbers are with the slab held still, so by the reduced mass the stretch of a bond to one of its atoms is too low, by up to about half where that atom is much the lighter. The layer is held still too, so the stretch of a heavy atom's bond to one of its light atoms can be several times too low. The layer's copies are spectators, and whatever the equation names is added to them. Every structure has that same count, which stay whole on the slab but are arranged anew, and its energy is taken against the layer alone, as its own search arranged it, which needn't be the lowest way. What is added can squeeze the spectators into the rest of a small cell, which can cost more than on a wide face at this coverage. Only a metal atom that is added, bare or in a complex, may bond to spectators, and not if one of its ligands is their like. Any other bond to one counts as another species, and so as another step. Whether such a layer would form, or last at a process's temperature, isn't tested here. Each reactant and product is at its lowest found, in a cell of its own with the whole layer. But Al(CH3)3* was sought by landing the free molecule, so a lower form may lie behind a barrier. A path may pass through such a form, and the values still count from the given one.", "the_layer_alone_in_rev-vdW-DF2": {"copies_by_their_bonds": {"N to 3 Mo": 5}}, "search": "The learned potential PET-MAD began 18 scans and 40 guesses with the bonds half made, tried tops in 64 further arrangements of the spectators, and refined the lowest. DFT tried 3 of its lowest paths, and a lower one may exist. Moves between sites, of the spectators too, are taken to be faster than the step.", "known_errors": ["Against 15 barriers of small molecules on Ru, Rh, Ir and NiAl, derived from measurements (three are those of functionals that match molecular beams, one of them RPBE), the mean absolute error was 0.41 eV (46% of the mean size) in rev-vdW-DF2, 0.50 (55%) in r²SCAN+rVV10, 0.35 (39%) in optB88-vdW and 0.16 (18%) in RPBE. On average rev-vdW-DF2 put the 7 from the gas 0.56 eV (77%) too low, the 5 splittings on the surface 0.29 eV (31%) too low and the 3 recombinations 0.28 eV (22%) too high. In rev-vdW-DF2, 29 differences between them of over 0.2 eV (0.87 on average) were 58% off, and 86% had the right sign. So rev-vdW-DF2 missed our pass mark (0.2 eV and 25%, with differences under 50% off and 85% right in sign). RPBE met it. Trends between faces are barely tested. No measured case had a halogen, a precursor or a large ligand, or was on Mo or a silicide.", "In all 26 whole reactions that were checked against tabulated enthalpies (of metal halides, carbonyls and RuO₄), all four methods put the way from the gaseous precursor to the film too far uphill, by a mean 1.6 to 1.9 eV a molecule (47% to 57% of the mean size). Their spread doesn't show this error, and how it's shared among the steps is unknown.", "That check is of clean faces. Among spectators only two values were checked, water's binding among O on Ru and CO's barrier to burning among O on Rh (with 0.44 of a layer, against the measured 0.5), and the mean absolute error was 0.18 eV (20% of the mean size) in rev-vdW-DF2, 0.33 (37%) in r²SCAN+rVV10, 0.18 (21%) in optB88-vdW and 0.27 (30%) in RPBE. These are too few for a pass.", "A lower arrangement may exist. A fragment that is no step's reactant has seldom had such a start.", "Of 161 random states and tops on covered faces, a search twice as long from another seed found one lower by over 0.1 eV for 29 (18%), by 1.12 eV at most, and only a higher one for 25. It found one for 1 of the 2 that had none.", "In 14 random cases with no spin in the narrower cells, VASP's r²SCAN+rVV10 gave the saddles' heights over their two ends within 0.008 eV of this program's on average (1.0% of their mean size), and 0.04 eV at worst."], "outcome": "The top is a saddle that was converged on DFT's forces, with a negative curvature along its mode. DFT relaxations from its two sides gave the structures before and after it. Those could stop at 0.05 eV/Å, so either may be a shelf and no true minimum.", "top_above_the_reactants_eV": {"covered": {"rev-vdW-DF2": 0.14, "r²SCAN+rVV10": 0.2, "optB88-vdW": 0.15, "RPBE": 0.04, "range": "0.16 eV, 121% of their mean size (0.06 eV without RPBE)"}}, "top_above_the_free_molecule_eV": {"covered": {"rev-vdW-DF2": -0.53, "r²SCAN+rVV10": -0.85, "optB88-vdW": -0.48, "RPBE": 1.77, "range": "2.62 eV, 289% of their mean size (0.37 eV without RPBE)", "signs": "differ, but only by RPBE's"}}, "rates": {"about": "By transition-state theory, at kT/h over the highest in free energy of the top and the two sides, with no tunnelling, diffusion or count of equivalent paths. Where two fragments meet, a constant is per site, and is to be multiplied by both coverages. The adsorbate's atoms vibrate harmonically on a rigid slab, with imaginary modes and those under 50 cm⁻¹ raised to that, which understates the entropy of what is loosely bound. They leave out the layer's own vibrations and the entropy of its arrangements. The products apart have no energy here, so no rise to them is counted.", "°C": [200, 300, 400], "forward": {"rev-vdW-DF2_zero_point_change_to_the_top_eV": -0.03, "rev-vdW-DF2_prefactor_over_the_top_at_300_°C_per_s": "3.2e+12", "log10_rate_constant_per_s": {"rev-vdW-DF2": [11.3, 11.5, 11.7], "r²SCAN+rVV10": [10.7, 11.0, 11.3], "optB88-vdW": [11.2, 11.4, 11.6], "RPBE": [12.3, 12.4, 12.4], "range": [1.6, 1.4, 1.1], "range_without_RPBE": [0.6, 0.5, 0.4]}}, "from_the_gas": {"about": "Of an ideal gas that is trapped at every collision, and then either leaves or takes this step, on 15 sites a nm². It assumes a free way to where the path begins, which may be a ready hole in the layer, so the real chance may be orders of magnitude lower.", "collisions_per_site_and_s_at_10_Pa": [9500.0, 8600.0, 8000.0], "log10_chance_per_collision_if_the_way_in_is_free": {"rev-vdW-DF2": [-1.5, -2.4, -3.0], "r²SCAN+rVV10": [0.0, -0.2, -0.7], "optB88-vdW": [-2.1, -2.8, -3.4], "RPBE": [-26.0, -22.7, -20.2], "range": [26.0, 22.5, 19.5], "range_without_RPBE": [2.1, 2.6, 2.7]}}}, "in_rev-vdW-DF2": {"apart": {"Al(CH3)3*": "Al to 3 Mo; C to 1 Mo (×2); H to 1 Mo (×2)", "CH3*": "C to 3 Mo"}, "along_the_path": {"before": {"eV_against_the_top_on_the_structures_mesh": -0.09, "parting_Al1–C2_Å": 2.06, "bonded": "Al to 3 Mo; C to 1 Mo (×2); H to 1 Mo"}, "top": {"eV_against_the_top_on_the_structures_mesh": 0.0, "parting_Al1–C2_Å": 2.25, "bonded": "Al to 3 Mo; C to 1 Mo (×2); H to 1 Mo"}, "after": {"eV_against_the_top_on_the_structures_mesh": -0.29, "parting_Al1–C2_Å": 3.3, "bonded": "Al to 2 Mo; C to 3 Mo; C to 1 Mo"}}, "at_the_top": {"bonds_to_the_slab_Å": {"Al1–Mo(s)": [2.72, 2.74, 2.75], "C2–Mo(s)": [2.36], "C10–Mo(s)": [2.43], "H11–Mo(s)": [2.17]}, "own_bonds_Å": {"Al1–C2": 2.25, "Al1–C6": 1.99, "Al1–C10": 2.1}, "bader_charge_e": -0.27, "bader_charges_e": {"Al1": 1.79, "C2": -0.62, "C6": -0.66, "C10": -0.7}, "work_function_eV": {"the_layer_alone": 3.5, "with_it": 3.45}, "wavenumbers_cm-1": "148i 104 131 136 154 190 195 209 230 267 282 341 398 450 517 557 593 621 637 648 679 1163 1187 1202 1283 1329 1390 1396 1404 1411 2602 2607 2887 2915 2975 2988 3000 3017 3032", "to_the_nearest_spectators_Å": ["H5–H(l) 1.91", "H13–H(l) 1.93", "H11–H(l) 2.84"], "structure_Å": "Al1 0.00 0.00 2.09; C2 -2.01 -1.01 2.18; H3 -2.94 -1.59 1.91; H4 -1.65 -1.64 3.02; H5 -2.38 -0.07 2.62; C6 -0.26 0.92 3.84; H7 -1.18 1.53 3.85; H8 0.58 1.59 4.10; H9 -0.35 0.17 4.64; C10 1.59 -1.30 2.50; H11 2.28 -1.98 1.91; H12 2.26 -0.65 3.07; H13 1.10 -1.99 3.20; Mo(s) -1.23 -1.24 -0.03; Mo(s) 0.59 1.42 -0.15; Mo(s) 1.46 -1.18 0.07; H(l) -3.77 1.17 3.03; H(l) -0.34 -3.22 2.82; H(l) 4.66 -3.20 2.87"}}, "notes": ["On the clean face's lowest proposed path DFT found no saddle, as it only falls towards the products, so there is no top to compare.", "Some of the clean face's values are from a cell of another width.", "In RPBE the reactant lies above the free molecule at this structure, so barriers and rates from that state mean little there."], "doubts": ["The barrier to getting through the layer from the gas has no estimate here, and may be what limits this step.", "Some of these results are doubtful; see the notes after them."], "notes_on_the_results": {"doubts": ["In rev-vdW-DF2 1 of 5 starts of Al(CH3)3* didn't stay as they were. The lowest of those became Al(CH3)2* + CH3*, 0.19 eV below the given state, which may be short-lived.", "In rev-vdW-DF2 3 of 5 starts of Al(CH3)3* on the clean face didn't stay as they were. The lowest of those became Al(CH3)* + 2 CH3*, 1.31 eV below the given state, which may be short-lived."]}, "run_times": ["a search for a fragment's layers with the learned potential PET-MAD (226 atoms): 4,236 s on 16 vCPUs (AMD EPYC).", "anneals by molecular dynamics, and relaxations with a learned potential, and not DFT (170 atoms): 142 s on one shared H100.", "relaxations with a learned potential, and not DFT (170 atoms): 2 s on one shared H100.", "rev-vdW-DF2 relaxation of a slab in our DFT code, 4 runs (170 atoms): 277 to 563 s each on 16 vCPUs (AMD EPYC).", "a run of our DFT code that needed more memory, 2 runs (170 to 183 atoms): 297 to 895 s each on 16 vCPUs (AMD EPYC, Intel Xeon).", "rev-vdW-DF2 single point on a slab in our DFT code, with a search for lower electronic states, 2 runs (170 to 183 atoms): 303 to 326 s each on 32 vCPUs (AMD EPYC).", "a search for a fragment's poses with the learned potential PET-MAD (113 atoms): 751 s on 16 vCPUs (AMD EPYC).", "a search for a step's saddles with the learned potential PET-MAD, 2 runs (113 to 183 atoms): 2,761 to 2,932 s each on 16 vCPUs (AMD EPYC, Intel Xeon).", "a search for a fragment's poses among spectators with the learned potential PET-MAD (183 atoms): 2,601 s on 16 vCPUs (AMD EPYC).", "rev-vdW-DF2 search for a saddle and its ends in our DFT code, with the learned potential PET-MAD choosing the steps (183 atoms): 10,265 s on 16 vCPUs (Intel Xeon).", "r²SCAN+rVV10 single point on a slab in our DFT code, with a search for lower electronic states, 2 runs (170 to 183 atoms): 345 to 904 s each on 16 vCPUs (AMD EPYC, Intel Xeon).", "optB88-vdW single point on a slab in our DFT code, with a search for lower electronic states, 2 runs (170 to 183 atoms): 108 to 141 s each on 16 vCPUs (AMD EPYC).", "RPBE single point on a slab in our DFT code, with a search for lower electronic states, 2 runs (170 to 183 atoms): 95 to 116 s each on 16 vCPUs (AMD EPYC).", "rev-vdW-DF2 single point on a slab in our DFT code, with a search for lower electronic states (170 atoms): 82 s on 16 vCPUs (AMD EPYC).", "rev-vdW-DF2 force constants of an adsorbate by finite differences in our DFT code, 3 runs (183 atoms): 1,359 to 2,652 s each on 16 vCPUs (Intel Xeon)."]}